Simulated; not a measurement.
{"formula": "La2CoNiC", "space_group": "P4/mmm", "property": "Bader charges", "method": {"name": "r²SCAN, with Bader's analysis of the density", "program": "our DFT code", "known_error": "In our tests on over 100 crystals, our DFT code's and VASP's mean charges of an element differed by 0.01 e in the median, and by about 0.3 e at most, in perchlorates, where our DFT code's match a calculation with all the electrons."}, "notes": ["A Bader charge is not an oxidation state: in a salt it's usually smaller, and in an alloy it also counts how the atoms share the space.", "Our own script averages the atoms' charges, and gives any maximum of the density on a bond between two like atoms of a non-metal or metalloid to those atoms.", "Electrons between the atoms, as in an electride, count as an atom's unless the density has a maximum there.", "The remaining notes are on the crystal's structure and ground state.", "r²SCAN puts the magnetic metals Cr, Fe and Co too low in energy beside many of their compounds, so one that has been made can seem unstable, most of all where that element is among its competing phases.", "r²SCAN can give a metal moments that are too large, or that the real one lacks, and can choose the wrong order."], "values": {"mean_charges_e": {"La": 1.42, "Co": -0.17, "Ni": -1.14, "C": -1.53}, "mean_basin_volumes_Å3": {"La": 22.3, "Co": 17.2, "Ni": 25.2, "C": 12.9}}, "structure": {"cell": {"a": 5.271, "c": 3.6}, "sites": [["La", "2e", 0, 0.5, 0.5], ["Co", "1a", 0, 0, 0], ["Ni", "1c", 0.5, 0.5, 0], ["C", "1b", 0, 0, 0.5]], "relaxed_in": "r²SCAN", "starting_structure": "a calculated one from the Alexandria database"}, "ground_state": {"method": "r²SCAN", "program": "our DFT code", "energy_above_hull_meV_per_atom": 98, "magnetic_order": "antiferromagnetic"}, "run_times": {"this_property": ["Our DFT code, r²SCAN single point with Bader charges (10 atoms, 490 k-points, spin-polarised): 15 s on 16 vCPUs (AMD EPYC)."]}}